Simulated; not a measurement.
{"what": "The passage of one S atom through graphene with a divacancy whose 4 rim atoms are replaced by N.", "series": ["Non-metal atoms through graphene with a divacancy whose 4 rim atoms are replaced by N (the atom changes)", "S atoms through openings in graphene (the opening changes)"], "method": "Plane-wave PAW DFT in VASP 6.6.1, with Gaussian smearing of 0.05 eV, and a correction of the energy for the cell's dipole. Structures, and every value that names no other method, are from r²SCAN+rVV10 on a shifted 2×2 k-mesh, at its own lattice constant. Structures, paths and vibrations are on quicker settings (450 eV, coarser grids and softer datasets), and the values under energies are single points at 500 eV. At each minimum and top the next lower total moment was tried too. So was the next higher, if the free guest and the empty sheet have that much, if moments were opposed, or if the gap for turning a spin was under 1.2 eV. Where a low-lying state had two or more unpaired electrons on separate atoms, one start with those opposed was tried as well. The values of HSE06+D3(BJ), rev-vdW-DF2, RPBE+D3(0) are single points at those structures, from r²SCAN+rVV10's lowest spin state and any of another total within 0.4 eV, and not their own minima or saddles. D3 is added by the library dftd3, with no three-body term. Each value under energies includes the change that r²SCAN+rVV10 gave on a shifted 4×4 k-mesh. The periodic cell is neutral, with one guest, and the sheet free-standing, with no substrate or field. Spin is collinear, with no spin–orbit coupling. Energies are static, with no zero-point or thermal terms, except where they say so.", "search": "The learned potential PET-MAD-S 1.6 proposed the structures: it dropped the atom on up to ten spots of each face (or of one, where they're alike) and put it at 16 random places in the sheet, all within 2.5 Å of the defect's middle, and relaxed 1 way through, of which 1 had its minima relaxed in DFT. The minima and tops given here were then relaxed in r²SCAN+rVV10, with every atom free and the cell fixed, by our own optimiser. A hop's images were roughly relaxed across it, each with a spring to its proposed place, and its saddle was then converged with no spring. A saddle's order was tested only in the guest's own vibrations. The atom was also dropped into the widest channel in r²SCAN+rVV10 itself, and straight over the potential's best landing if that lay within the sheet and no other drop had reached it. The path is the lowest over all those hops, which may be joined through copies by symmetry. Hops that looked far lower than the highest weren't climbed. No path was tried on which the atom stays behind in place of one of the sheet's, or carries one away, so a lower route may exist.", "lab_check": "This kind missed its only measured barrier: r²SCAN+rVV10 gives 4.2 eV for H through flat graphene, four times the 1.0 eV that one lab infers for it (Sun et al., arXiv:1912.09220), perhaps of another process. H's binding to graphene is within 3% of a value inferred from its lifetime on graphite, and Si's bond in graphene's vacancy within 4% of its imaged length. Six of seven observed sites or moments are right. The exception is H on h-BN, which is seen on B in a thin film, and here rests unbonded. Nothing is checked for the chalcogenides, or for a barrier at a defect.", "known_errors": "The search can miss a lower path or minimum. Two random cases that were searched again, harder and from another seed, gave the same within 1 meV, which is too few to say how often. The cell's size is still untested for atoms. The other functionals are at the main one's lattice constant, so part of their spread is strain. In graphene and h-BN, RPBE gains about 0.8 eV for each Å by which the sheet's bonds lengthen in all, which can be most of a low barrier, and rev-vdW-DF2 a third of that. ", "definitions": "A minimum counts if the guest has pulled none of the sheet's atoms from its place and lies within 3.3 Å of the defect's axis, or else only where no other was found. A landing is the lowest such one that an atom dropped from that side relaxed into, which can lie within the sheet, or any lower one on the paths at over 0.5 Å from the middle on that side, if the way from there has the same top. A barrier is the path's top over that landing, so it leaves out the energy to get away again afterwards. The binding energy is the free atom's and the empty sheet's, less that of the deepest minimum that counts, which needn't lie on the path. A height is over the sheet's middle plane, as that lies about the atom. ", "empty_sheet": {"cell": "C66N4", "lattice_constant_A": 2.456, "faces_are_alike": true, "widest_straight_channel_radius_to_the_nuclei_A": 1.91, "buckling_A": 0.31, "cell_moment_muB": 0, "about": "It was relaxed from the lowest form that an earlier search, in our DFT code, had found from starts near the plain cut. One whose atoms have hopped to other sites could be lower.", "largest_move_as_the_opening_relaxed_A": 0.17}, "free_atom_moment_muB": {"r²SCAN+rVV10": 2.0, "HSE06+D3(BJ)": 2.0, "rev-vdW-DF2": 2.0, "RPBE+D3(0)": 2.0}, "outcome": "From above the atom relaxes as far as it does from below, so no barrier was found on the way in. What holds it back is the depth of its minimum. Another drop stopped further out, at a height of 1.1 Å and 0.2 eV higher in r²SCAN+rVV10, and the hop in from there wasn't climbed. In r²SCAN+rVV10 the opening holds the atom 1.4 eV more tightly than the perfect sheet's face does, so getting away costs more than passing.", "energies": {"barrier_from_above_eV": {"r²SCAN+rVV10": 0.0}, "binding_energy_eV": {"r²SCAN+rVV10": 1.96, "HSE06+D3(BJ)": 1.79, "rev-vdW-DF2": 2.34, "RPBE+D3(0)": 1.55}, "deepest_minimum_over_an_adatom_on_the_perfect_sheet_eV": {"r²SCAN+rVV10": -1.39, "HSE06+D3(BJ)": -1.26, "rev-vdW-DF2": -1.5, "RPBE+D3(0)": -0.94}}, "agreement": {"binding_energy": "The 4 functionals span 0.79 eV (40% of r²SCAN+rVV10's value), and agree on the sign."}, "landing_from_above": {"height_A": 0.0, "nearest_neighbours_A": {"N": [1.96, 1.96, 1.96, 1.96]}, "moment_in_the_guest's_paw_sphere_muB": 0.04, "guest_bader_charge_e": 0.77, "largest_move_of_a_sheet_atom_A": 0.16, "cell_moment_muB": {"r²SCAN+rVV10": 0.83, "HSE06+D3(BJ)": 0.0, "rev-vdW-DF2": 0.29, "RPBE+D3(0)": 0.53}, "about_the_moments": "On the finer k-mesh r²SCAN+rVV10 gives the cell 0.24 μB, so these moments come partly from the coarser one."}, "structures": {"about": "Cartesian positions in Å, from r²SCAN+rVV10, of the guest and then of 24 of the sheet's atoms about its way.", "cell": [[14.737, 0.0, 0.0], [-7.368, 12.762, 0.0], [0.0, 0.0, 14.0]], "empty": ["C -1.75 2.47 -0.07", "N -0.57 1.83 -0.16", "C -1.82 3.90 -0.04", "C 1.82 -3.90 0.04", "N 0.57 -1.83 0.15", "C 1.75 -2.47 0.07", "N 1.87 0.42 -0.16", "C 3.02 -0.28 -0.07", "C 0.58 2.49 -0.13", "C 1.87 1.75 -0.13", "C -0.60 4.62 -0.05", "C 0.62 3.92 -0.06", "C 2.99 -1.72 0.00", "C 4.29 0.38 -0.04", "C 3.08 2.50 -0.06", "C 4.31 1.79 -0.05", "C -4.29 -0.38 0.04", "C -3.08 -2.50 0.06", "C -3.02 0.28 0.07", "N -1.87 -0.42 0.15", "C -2.99 1.73 0.00", "C -0.62 -3.92 0.06", "C -1.87 -1.75 0.13", "C -0.58 -2.49 0.13"], "landing_from_above": ["S 0.00 0.00 0.00", "C -1.77 2.48 0.00", "N -0.55 1.88 0.00", "C -1.82 3.91 0.00", "C 1.82 -3.91 0.00", "N 0.55 -1.88 0.00", "C 1.77 -2.48 0.00", "N 1.90 0.46 -0.01", "C 3.03 -0.29 0.00", "C 0.64 2.54 0.00", "C 1.88 1.82 0.00", "C -0.60 4.63 0.00", "C 0.64 3.94 0.00", "C 2.99 -1.73 0.00", "C 4.29 0.38 0.00", "C 3.09 2.52 0.00", "C 4.31 1.80 0.00", "C -4.29 -0.38 0.00", "C -3.09 -2.52 0.00", "C -3.03 0.29 0.00", "N -1.90 -0.46 0.00", "C -2.99 1.73 0.00", "C -0.64 -3.94 0.00", "C -1.88 -1.82 0.00", "C -0.63 -2.54 0.00"]}, "run_times": ["r²SCAN+rVV10 relaxations of the perfect sheet's unit in VASP, at eight lattice constants (2 atoms): 292 s on 8 vCPUs (AMD EPYC).", "r²SCAN+rVV10 relaxation in VASP, with any trials of other spin states, 7 runs (70 to 71 atoms): 845 to 18,234 s each on 16 vCPUs (AMD EPYC, Intel Xeon).", "a search for resting places and paths, by the learned potential PET-MAD-S 1.6 (71 atoms): 150 s on 8 vCPUs (AMD EPYC).", "single points in VASP, with any trials of other spin states, by r²SCAN+rVV10, rev-vdW-DF2, RPBE+D3(0), 2 runs (70 to 71 atoms): 3,658 to 9,834 s each on 16 vCPUs (AMD EPYC, Intel Xeon).", "single points in VASP, with any trials of other spin states, by r²SCAN+rVV10, HSE06+D3(BJ), 2 runs (70 to 71 atoms): 1,982 to 12,372 s each on 32 vCPUs (AMD EPYC, Intel Xeon).", "single points in VASP, with any trials of other spin states, by r²SCAN+rVV10, rev-vdW-DF2, RPBE+D3(0) (1 atoms): 603 s on 8 vCPUs (AMD EPYC).", "single points in VASP, with any trials of other spin states, by r²SCAN+rVV10, HSE06+D3(BJ) (1 atoms): 312 s on 8 vCPUs (AMD EPYC).", "single points in VASP, with any trials of other spin states, by r²SCAN+rVV10 (1 atoms): 139 s on 8 vCPUs (AMD EPYC)."]}